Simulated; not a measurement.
{"property": "capture of carriers at a defect's level", "host": "β-Si₃N₄", "formula": "Si3N4", "space_group": "P6_3/m", "defect": "C on a site of Si next to a vacancy of N", "symbol": "C_Si–v_N", "level": "(+1/0)", "lies_on": "site 1 of N's 2 kinds (3 Si at a mean 1.73 Å in the crystal)", "series": ["Capture at the levels of C_Si–v_N in β-Si₃N₄", "Capture at the (+1/0) level of C_Si in β-Si₃N₄, alone and with a neighbouring defect", "Capture at the (+1/0) level of v_N in β-Si₃N₄, alone and with a neighbouring defect"], "method": "Every value is calculated by DFT, and not measured, in our plane-wave PAW DFT code. Each is under its method's name: the screened hybrid HSE06; DD-r²SCAN, which is r²SCAN with a share of 1/ε∞ = 0.248 of unscreened exact exchange; the middle-range hybrid HISS; or plain r²SCAN, whose gap is too narrow. The cell has 168 sites, on r²SCAN's lattice, with one mean-value k-point and smooth cutoffs centred on 480 eV (HSE06 and HISS) and 510 eV (DD-r²SCAN and r²SCAN). Each charge's start came from a search of many sites, shapes and spins in r²SCAN and HSE06, on an earlier build. HSE06 relaxed those starts. To find two states that a downhill path joins, one charge's structure is then given the other charge and relaxed. Each method relaxed both states at those spins, and followed each along the line through the minima, with closed shells kept unpolarised. Lower electronic states were searched for at both minima's structures, and not at the other points. The points take a looser SCF tolerance than the default, which moved a test's energy by under 0.2 meV. Where the carrier leaves its orbital on the defect, the difference of the two curves is extended as a straight line. Levels have Kumagai and Oba's correction (Phys. Rev. B 89, 195205), and count from that method's own band edges. The ions beyond the cell are added, as a second vibration that a point charge displaces, to the relaxation energies, Huang–Rhys factors, light, barriers and cross-sections. Cross-sections follow Alkauskas, Yan and Van de Walle (Phys. Rev. B 90, 075202), on each method's anharmonic curves. All take HSE06's electron–phonon coupling with the bands within 26 meV of the edge, uncorrected for the cell's charge, and a point charge's Sommerfeld factor at HSE06's harmonic mean mass. That analysis is by our own code. There is no spin–orbit coupling, dispersion term, vibrational entropy or narrowing of the gap by vibrations.", "lab_check": {"result": "This kind missed most of the marks that were set before it was compared with measurements. Only its levels passed. The figures are HSE06's, mostly for Si, Ge and GaN, and no gate oxide or silicon nitride was checked.", "levels": "Passed in HSE06 and DD-r²SCAN, and missed in the other two. 55 of 57 were found, and missed by 0.13 eV on average (10% of the gap), and by up to 0.67. DD-r²SCAN's missed by 0.13, HISS's by 0.18 and r²SCAN's by 0.28. Differences within a host missed by 0.14 eV, which is 90% of their mean size, though those over 0.2 eV had the right sign in 93% of pairs. The only three in oxides (Ga₂O₃ and ZnO) were all about 0.4 eV too shallow (34 to 71% of their depth). HSE06's gaps of GaN and AlN are 8% too narrow, and the other hybrids' 5 to 16% too wide. Oxides' gaps may be further off.", "relaxation_energies": "Missed. 20 were too large by 0.17 eV on average (53% of the measured mean), as an offset and not a factor, and the other hybrids' were larger still. In GaN about 0.07 eV of that comes from how the measured ones are defined. Changes within a host were good to 28%, and those over 0.1 eV had the right sign in 96% of pairs. Ten phonon energies were 37% too low, largely as they leave out the ions beyond the cell.", "light": "Missed. All 16 energies were too low, by 0.45 eV on average (17%; DD-r²SCAN's missed by 12% and HISS's by 11%) and by up to 1.3 in ZnO, though changes over 0.2 eV within a host all had the right sign. Ten widths in GaN were within 11% on average, but their order was unreliable.", "cross_sections": "Missed badly. 30 of 44 got a value. The 16 that release under three times their relaxation energy were off by a median factor of 10, and by up to 10⁵. The other 14 were off by a median factor of about 6,000, and by up to 10¹⁰ or more, nearly all too low, as were all 7 at attractive centres.", "barriers": "Missed. The cross-sections' own had a value for only 11, which missed by 0.02 eV on average, or as much as their size. Of the 16 classical barriers on the curves, 8 were under 0.1 eV, and the rest were 0.12 to 2.3 eV. So a high barrier or a small cross-section here doesn't show that the real capture is slow."}, "known_error": "A random sample, of 69 levels of 25 defects, was repeated in HSE06 in a cell about twice as large, at one k-point. In gaps over 2 eV the levels moved by 0.3% of the gap on average, the relaxation energies by 1.5% of their mean and the barriers by 5% of theirs. In narrower gaps those were 1.3%, 7% and 27%, the last mostly in a few cases. Cross-sections typically moved under twofold, but at worst by over 10⁵ (in Ge). By the later, fuller set of those repeats, about one in nine distances between the minima, and one in seven Huang–Rhys factors, moved by 10% or more. Searching 26 crossings in all coordinates changed their barriers by about 20% of their mean, and lowered 5 by over 0.1 eV. In a small cell, VASP's HSE06 repeated 172 sums of the two relaxation energies to 0.3% of their mean in the wider gaps, and to 0.5% in the narrower. In one more it ended in another electronic state, and was 55% higher. A barrier that rests on an extended curve is rough. Searching 61 defects again, with three times the random moves, found a lower state at 7 of their 183 stable charges (4%).", "definitions": "Q is the mass-weighted distance along the straight line from the higher charge's minimum (x = 0) to the lower's (x = 1). A charge's relaxation energy is its energy at the other's structure above its own minimum. Its phonon energy is from the cell's curvature along Q about that minimum, and its Huang–Rhys factor counts the phonons in its relaxation. A barrier on the curves is the least classical energy at which the two states meet, with the carrier at its band's edge. Tunnelling or a crossing off the line can make a real activation energy far lower, and a repulsive centre's field adds to it. Marcus's is (released − λ)²/4λ, for the mean relaxation energy λ, where the two are within twofold. A capture is inverted if it releases more than the final charge's relaxation energy. Light's energies are vertical ones, between the level and that band's edge. They're given where they lie in the gap and both charges keep the carrier on the defect, and don't show that it glows. A width is at half height, for a Gaussian. It takes one vibration along the line for all those in the cell, and so is narrower than they would give wherever soft and stiff ones both take part. A cross-section is for direct capture by many phonons alone, into one final structure, and is the coefficient over √(3kT/m), with the density-of-states mass. It leaves out capture through excited or hydrogen-like states, other vibrations, Auger capture and light, so a real one can be far larger. The carrier is taken to be in its band, though many oxides trap holes by themselves. A host's atom between the sites, with an empty site beside it, has sometimes just swung aside by about 1 Å, with its bonds whole. A small v is a vacancy.", "band_gap_eV": {"HSE06": 5.77, "DD-r²SCAN": 6.95, "HISS": 6.62, "r²SCAN": 4.99}, "level_above_valence_band_eV": {"HSE06": 3.11, "DD-r²SCAN": 3.55, "HISS": 3.53, "r²SCAN": 2.45}, "distance_between_the_minima_u½Å": {"HSE06": 1.09, "DD-r²SCAN": 1.11, "HISS": 1.08, "r²SCAN": 1.11}, "longest_move_of_an_atom_Å": {"HSE06": 0.22, "DD-r²SCAN": 0.22, "HISS": 0.21, "r²SCAN": 0.23}, "part_of_each_relaxation_energy_from_ions_beyond_the_cell_eV": 0.21, "states": [{"charge": 1, "net_spin_μB": 0, "structure_in_HSE06": "One C lies 0.69 Å from a 4-fold site of Si, with 3 N at 1.37 to 1.40 Å. A 3-fold site of N is empty, 2.41 Å from the C.", "relaxation_energy_eV": {"HSE06": 1.17, "DD-r²SCAN": 1.27, "HISS": 1.27, "r²SCAN": 1.14}, "phonon_energy_meV": {"HSE06": 84, "DD-r²SCAN": 87, "HISS": 89, "r²SCAN": 82}, "Huang_Rhys_factor": {"HSE06": 13.0, "DD-r²SCAN": 14.0, "HISS": 14.0, "r²SCAN": 13.0}}, {"charge": 0, "net_spin_μB": 1, "structure_in_HSE06": "One C lies 0.46 Å from a 4-fold site of Si, with 3 N at 1.45 to 1.46 Å. A 3-fold site of N is empty, 2.19 Å from the C.", "relaxation_energy_eV": {"HSE06": 0.85, "DD-r²SCAN": 0.94, "HISS": 0.95, "r²SCAN": 0.84}, "phonon_energy_meV": {"HSE06": 75, "DD-r²SCAN": 78, "HISS": 80, "r²SCAN": 73}, "Huang_Rhys_factor": {"HSE06": 10.0, "DD-r²SCAN": 11.0, "HISS": 11.0, "r²SCAN": 10.0}}], "electron_capture": {"reaction": "C_Si–v_N(+1) + e⁻ → C_Si–v_N(0)", "centre": "attractive", "energy_released_eV": {"HSE06": 2.66, "DD-r²SCAN": 3.4, "HISS": 3.09, "r²SCAN": 2.54}, "barrier_on_the_curves_eV": {"HSE06": "not found, as the level stops moving", "DD-r²SCAN": "not found, as the level stops moving", "HISS": "not found, as the level stops moving", "r²SCAN": "not found, as the level stops moving"}, "Marcus's_barrier_eV": {"HSE06": 0.67, "DD-r²SCAN": 1.2, "HISS": 0.89, "r²SCAN": 0.61}, "emitted_light_eV": {"HSE06": 1.8, "DD-r²SCAN": 2.47, "HISS": 2.14, "r²SCAN": 1.7}, "its_width_at_0_K_eV": {"HSE06": 0.55, "DD-r²SCAN": 0.57, "HISS": 0.59, "r²SCAN": 0.53}, "absorbed_light_that_frees_the_carrier_eV": {"HSE06": 3.83, "DD-r²SCAN": 4.67, "HISS": 4.36, "r²SCAN": 3.68}, "no_cross_section": "The curves give none."}, "hole_capture": {"reaction": "C_Si–v_N(0) + h⁺ → C_Si–v_N(+1)", "centre": "neutral", "energy_released_eV": {"HSE06": 3.11, "DD-r²SCAN": 3.55, "HISS": 3.53, "r²SCAN": 2.45}, "Marcus's_barrier_eV": {"HSE06": 1.08, "DD-r²SCAN": 1.35, "HISS": 1.32, "r²SCAN": 0.54}, "emitted_light_eV": {"HSE06": 1.94, "DD-r²SCAN": 2.28, "HISS": 2.26, "r²SCAN": 1.31}, "its_width_at_0_K_eV": {"HSE06": 0.78, "DD-r²SCAN": 0.81, "HISS": 0.82, "r²SCAN": 0.74}, "absorbed_light_that_frees_the_carrier_eV": {"HSE06": 3.96, "DD-r²SCAN": 4.48, "HISS": 4.48, "r²SCAN": 3.29}, "direct_multiphonon_cross_section_at_300_K_cm²": {"HSE06": 1.5e-20, "DD-r²SCAN": 5.4e-22, "HISS": 1.3e-21, "r²SCAN": 3.7e-18}, "its_range_among_the_hybrids_in_decades": 1.4, "in_HSE06": {"coupling_eV_per_u½Å": 0.027, "coupling_taken_at": "C_Si–v_N(+1)", "Sommerfeld_factor_at_300_K": 1.0, "coefficient_at_300_K_cm³_per_s": 1.8e-13, "cross_section_cm²": {"150 K": 1.3e-20, "450 K": 3e-20}, "its_activation_energy_near_300_K_eV": 0.03}}, "agreement_between_methods": {"the_level_lies": {"in the gap's upper half": "HSE06, DD-r²SCAN and HISS", "in the gap's lower half": "r²SCAN"}, "the_electron's_capture_is": {"inverted": "HSE06, DD-r²SCAN, HISS and r²SCAN"}, "the_hole's_capture_is": {"inverted": "HSE06, DD-r²SCAN, HISS and r²SCAN"}, "range_of_λ_among_the_hybrids_as_percent_of_its_mean": 9}, "atoms_in_HSE06": {"orbital_that_takes_the_carrier": "By Löwdin's projections at x = 0.5 and one k-point, which can make like atoms differ, it has 51% on C1 (mostly p), 11% on N1 (mostly p), 7% on N2 (mostly p) and 7% on N3 (mostly p), and 1% on the half of the atoms that is furthest from the defect.", "bonds_and_near_distances_that_change_most_Å_from_+1_to_0": ["Si1–C1 3.568 → 3.341", "Si2–C1 3.491 → 3.288", "N1–C1 1.368 → 1.451", "N1–Si4 1.828 → 1.764", "N3–C1 1.395 → 1.459", "Si5–N3 1.847 → 1.784", "N2–Si6 1.847 → 1.784", "Si3–N1 1.828 → 1.764", "Si1–Si2 2.600 → 2.575"], "shortest_distances_between_a_vacancy's_neighbours_Å": ["Si–Si 2.60 → 2.57 (3.00 in the perfect crystal)", "Si–C 3.49 → 3.29 (3.00 in the perfect crystal)", "Si–C 3.57 → 3.34 (3.00 in the perfect crystal)"], "columns": "atom | place at x = 0, in Å from the defect's middle | move to x = 1, in Å | moments at x = 0 and 1, in μB | Bader charges likewise", "nearest_atoms": ["C1 | -0.09 -1.20 0.00 | -0.01 0.22 0.00 | 0.00 0.51 | 1.43 1.00", "N1 | 1.28 -1.28 0.00 | 0.04 -0.01 0.00 | 0.00 0.10 | -1.84 -1.93", "N2 | -0.77 -1.18 1.22 | -0.03 0.03 0.05 | 0.00 0.07 | -1.81 -1.91", "N3 | -0.77 -1.18 -1.22 | -0.03 0.03 -0.05 | 0.00 0.07 | -1.81 -1.91", "Si1 | -1.08 2.23 0.00 | 0.01 -0.01 0.00 | 0.00 0.02 | 2.38 2.37", "Si2 | 1.50 1.91 0.00 | -0.01 -0.01 0.00 | 0.00 0.02 | 2.37 2.37", "Si3 | 2.28 -1.69 1.47 | -0.03 0.00 -0.03 | 0.00 0.02 | 3.18 3.18", "Si4 | 2.28 -1.69 -1.47 | -0.03 0.00 0.03 | 0.00 0.02 | 3.18 3.18", "Si5 | -0.08 -0.55 -2.81 | -0.02 0.01 0.02 | 0.00 0.02 | 3.17 3.17", "Si6 | -0.08 -0.55 2.81 | -0.02 0.01 -0.02 | 0.00 0.02 | 3.17 3.17"]}, "curves_in_HSE06": {"columns": "x | Q in u½Å | the cell's energy in eV above its own minimum, of C_Si–v_N(+1) | of C_Si–v_N(0). Brackets mark a point that the curve leaves out, as one charge's electrons are changing their state there or before it, and a dash one that wasn't obtained.", "points": ["-1.65 | -1.80 | 2.588 | 3.659", "-1.20 | -1.31 | 1.391 | 2.569", "-0.78 | -0.85 | 0.596 | 1.750", "-0.38 | -0.41 | 0.140 | 1.123", "0.00 | 0.00 | 0.000 | 0.648", "0.25 | 0.27 | 0.062 | 0.388", "0.50 | 0.55 | 0.248 | 0.183", "0.75 | 0.82 | 0.552 | 0.048", "1.00 | 1.09 | 0.967 | 0.000", "1.43 | 1.56 | 1.909 | 0.157", "1.84 | 2.01 | 3.001 | 0.607", "2.26 | 2.47 | 4.307 | 1.392", "2.73 | 2.98 | (5.878) | 2.573"]}, "host_crystal": {"primitive_cell_Å": ["0.0000 0.0000 -2.9061", "3.8027 -6.5865 0.0000", "-7.6055 0.0000 0.0000"], "supercell_matrix": [[0, 2, 1], [0, 1, -1], [-4, -1, 0]], "nearest_image_Å": 13.2, "means_over_directions_in_r²SCAN": {"optical_permittivity": 4.02, "static_permittivity": 7.75, "mean_longitudinal_optical_phonon_meV": 130}, "masses_of_one_band_and_valley_in_HSE06": {"electron": {"density_of_states": 0.71, "harmonic_mean": 0.47}, "hole": {"density_of_states": 1.0, "harmonic_mean": 0.96}}}, "notes_on_the_results": {"notes_with_values_in_HSE06_unless_they_name_another_method": ["In HSE06, DD-r²SCAN, HISS and r²SCAN the level stops moving along the line before it reaches the conduction band. An excited state, which an extended curve may follow, or other motions could still take it there, so this doesn't show that electrons are captured slowly."]}, "run_times": ["HSE06 relaxation and search for lower electronic states in our DFT code, 3 runs (167 atoms): 17 to 21 s each on one H100.", "HSE06 in our DFT code: both charges' relaxations, the points of both curves, and the searches for lower electronic states (167 atoms): 127 s on one H100.", "HSE06 relaxation of the perfect supercell, and band edges in the primitive cell, in our DFT code (168 atoms): 27 s on one H200.", "HSE06 electron–phonon couplings with the band edges in our DFT code (167 atoms): 92 s on one H100.", "DD-r²SCAN in our DFT code: both charges' relaxations, the points of both curves, and the searches for lower electronic states (167 atoms): 207 s on one H100.", "DD-r²SCAN relaxation of the perfect supercell, and band edges in the primitive cell, in our DFT code (168 atoms): 17 s on one H200.", "HISS in our DFT code: both charges' relaxations, the points of both curves, and the searches for lower electronic states (167 atoms): 157 s on one H100.", "HISS relaxation of the perfect supercell, and band edges in the primitive cell, in our DFT code (168 atoms): 37 s on one H200.", "r²SCAN in our DFT code: both charges' relaxations, the points of both curves, and the searches for lower electronic states (167 atoms): 521 s on 32 vCPUs (AMD EPYC 9755).", "r²SCAN relaxation of the perfect supercell, and band edges in the primitive cell, in our DFT code (168 atoms): 12 s on 32 vCPUs (AMD EPYC)."]}